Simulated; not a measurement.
{"series": "Permittivity and gap: anatase TiO₂ with 1 Be for Ti and 2 M for Ti in 16 formula units, in the lowest arrangement found, stress-free", "what_changes": "M", "about": "These values are gathered from the members' own records, and the series may have further members that aren't given here. A pair of members is compared in the methods that have both. The methods disagree on it if two put it in opposite orders, each by more than any stated margin, and it's otherwise too close to tell if one is within that margin. Signs are counted likewise. A percentage is null where the mean size is within the margin. Agreement between methods doesn't show that they're right.", "quantities": [{"quantity": "1000 over the mean static permittivity", "methods_and_checks": ["DFT in VASP at 0 K, in small ordered cells, from structures that the learned potential PET-MAD proposed. Each functional has its own relaxations. A ferroelectric cell's permittivity is that of one frozen domain. So a dopant or strain that makes it more polar can lower it here, and yet raise it at room temperature, by bringing the Curie point nearer. No such permittivity has a check against measurements. Of the checks against measurements that bear on such cells, r²SCAN+rVV10 passed 1 and missed 3, as the members' records say. It missed the check of changes with doping and alloying. A doped cell is one arrangement in one shape of cell, either of which can decide the sign of a change."], "members": [{"member": "Sb", "note": "By formal charges, its ions' shifts give a polarisation in µC/cm² of 7.9 in r²SCAN+rVV10, 7.8 in PBEsol and 7.7 in the LDA. Its own record lists a doubt.", "r²SCAN+rVV10": 27.1, "PBEsol": 24.3, "LDA": 29.5}, {"member": "Ta", "note": "By formal charges, its ions' shifts give a polarisation in µC/cm² of 6.2 in r²SCAN+rVV10, 6 in PBEsol and 5.8 in the LDA. Its own record lists a doubt.", "r²SCAN+rVV10": 22.2, "PBEsol": 20.0, "LDA": 23.8}], "agreement": {"margin": 0.4, "all methods": {"on_each_member's_sign": {"agree": 2, "disagree": 0}, "on_each_pair's_order": {"agree": 1, "disagree": 0}}, "PBEsol against r²SCAN+rVV10": {"on_each_member's_sign": {"agree": 2, "disagree": 0}, "on_each_pair's_order": {"agree": 1, "disagree": 0}, "mean_difference": -2.5, "mean_absolute_difference_as_percent_of_the_mean_size": 10.1, "mean_absolute_difference_in_changes_between_members_as_percent_of_their_mean_size": 12.2}, "LDA against r²SCAN+rVV10": {"on_each_member's_sign": {"agree": 2, "disagree": 0}, "on_each_pair's_order": {"agree": 1, "disagree": 0}, "mean_difference": 2.0, "mean_absolute_difference_as_percent_of_the_mean_size": 8.1, "mean_absolute_difference_in_changes_between_members_as_percent_of_their_mean_size": 16.3}}}, {"quantity": "the permittivity between fields of ±1 MV/cm along the most polarisable axis", "methods_and_checks": ["DFT in VASP at 0 K, in small ordered cells, from structures that the learned potential PET-MAD proposed. Each functional has its own relaxations. Of the checks against measurements that bear on such cells, r²SCAN+rVV10 passed none and missed 1, as the members' records say. A doped cell is one arrangement in one shape of cell, either of which can decide the sign of a change."], "members": [{"member": "Sb", "note": "Its own record lists a doubt.", "r²SCAN+rVV10": 48.6, "PBEsol": 55.0, "LDA": 43.3}, {"member": "Ta", "note": "Its own record lists a doubt.", "r²SCAN+rVV10": 58.3, "PBEsol": 65.3, "LDA": 53.2}], "agreement": {"margin": 1.6, "all methods": {"on_each_member's_sign": {"agree": 2, "disagree": 0}, "on_each_pair's_order": {"agree": 1, "disagree": 0}}, "PBEsol against r²SCAN+rVV10": {"on_each_member's_sign": {"agree": 2, "disagree": 0}, "on_each_pair's_order": {"agree": 1, "disagree": 0}, "mean_difference": 6.7, "mean_absolute_difference_as_percent_of_the_mean_size": 12.5, "mean_absolute_difference_in_changes_between_members_as_percent_of_their_mean_size": 6.2}, "LDA against r²SCAN+rVV10": {"on_each_member's_sign": {"agree": 2, "disagree": 0}, "on_each_pair's_order": {"agree": 1, "disagree": 0}, "mean_difference": -5.2, "mean_absolute_difference_as_percent_of_the_mean_size": 9.7, "mean_absolute_difference_in_changes_between_members_as_percent_of_their_mean_size": 2.1}}}, {"quantity": "the gap, in eV", "methods_and_checks": ["DFT in VASP at 0 K, in small ordered cells, from structures that the learned potential PET-MAD proposed. Each functional has its own relaxations, but for the hybrids and any G₀W₀, which are on the r²SCAN+rVV10 structures. Of the checks against measurements that bear on such cells, HSE06 passed 1 and missed none, as the members' records say. A doped cell is one arrangement in one shape of cell, either of which can decide the sign of a change."], "members": [{"member": "Sb", "note": "Its own record lists a doubt.", "r²SCAN+rVV10": 2.75, "PBEsol": 2.36, "LDA": 2.34, "HSE06": 3.93, "dielectric-dependent hybrid": 3.91}, {"member": "Ta", "note": "Its own record lists a doubt.", "r²SCAN+rVV10": 2.56, "PBEsol": 2.16, "LDA": 2.14, "HSE06": 3.71, "dielectric-dependent hybrid": 3.61}], "agreement": {"margin": 0.02, "all methods": {"on_each_member's_sign": {"agree": 2, "disagree": 0}, "on_each_pair's_order": {"agree": 1, "disagree": 0}}, "PBEsol against r²SCAN+rVV10": {"on_each_member's_sign": {"agree": 2, "disagree": 0}, "on_each_pair's_order": {"agree": 1, "disagree": 0}, "mean_difference": -0.395, "mean_absolute_difference_as_percent_of_the_mean_size": 14.9, "mean_absolute_difference_in_changes_between_members_as_percent_of_their_mean_size": 5.3}, "LDA against r²SCAN+rVV10": {"on_each_member's_sign": {"agree": 2, "disagree": 0}, "on_each_pair's_order": {"agree": 1, "disagree": 0}, "mean_difference": -0.415, "mean_absolute_difference_as_percent_of_the_mean_size": 15.6, "mean_absolute_difference_in_changes_between_members_as_percent_of_their_mean_size": 5.3}, "HSE06 against r²SCAN+rVV10": {"on_each_member's_sign": {"agree": 2, "disagree": 0}, "on_each_pair's_order": {"agree": 1, "disagree": 0}, "mean_difference": 1.17, "mean_absolute_difference_as_percent_of_the_mean_size": 43.9, "mean_absolute_difference_in_changes_between_members_as_percent_of_their_mean_size": 15.8}, "dielectric-dependent hybrid against r²SCAN+rVV10": {"on_each_member's_sign": {"agree": 2, "disagree": 0}, "on_each_pair's_order": {"agree": 1, "disagree": 0}, "mean_difference": 1.1, "mean_absolute_difference_as_percent_of_the_mean_size": 41.6, "mean_absolute_difference_in_changes_between_members_as_percent_of_their_mean_size": 57.9}}}]}